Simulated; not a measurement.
{"formula": "MnFeAlS4", "space_group": "P4_122", "property": "effective masses", "method": {"name": "r²SCAN without spin–orbit coupling or phonons, as the bare bands' conductivity masses, averaged over each edge's carriers at 300 K", "program": "The DFT code and BoltzTraP2 26.3.1", "known_error": "Our tests don't cover masses that fail their checks, or that are from a gap under 0.1 eV."}, "notes": ["Carrier masses, by BoltzTraP2 on the DFT code's bands in r²SCAN without spin–orbit coupling, whose gap is 0.06 eV. They are averaged over the carriers in all of a band edge's valleys at 300 K, with one relaxation time. The figures in these notes are only a guide, and aren't given as values.", "The remaining notes are on the crystal's structure and ground state.", "r²SCAN's large moments can open a gap in a chalcogenide or pnictide of Fe, Co or Ni that is really a metal, as FeSe is, though a real gap may also be over twice as wide.", "r²SCAN can choose the wrong magnetic order, or give one to a crystal that really has none."], "caution": "Some of these results are doubtful; see the notes after them.", "structure": {"cell": {"a": 7.162, "c": 10.089}, "sites": [["Mn", "4c", 0.2527, 0.2527, 0.375], ["Fe", "4a", 0, 0.2439, 0], ["Al", "4b", 0.5, 0.2495, 0], ["S", "8d", 0.0167, 0.2537, 0.7563], ["S", "8d", 0.2522, 0.4793, 0.9887]], "relaxed_in": "r²SCAN", "starting_structure": "a calculated one from the Open Quantum Materials Database"}, "values": {"electron_mass_mₑ": null, "hole_mass_mₑ": null}, "ground_state": {"method": "r²SCAN", "program": "dft", "energy_above_hull_meV_per_atom": 35, "magnetic_order": "ferrimagnetic"}, "notes_on_the_results": {"notes": ["Electrons, whose edge lies at Γ: 2.53 mₑ in the ab plane and 2.01 along c, with a harmonic mean of 2.33. Their density-of-states mass, that of one band with both spins which would hold as many carriers as all their valleys do, is 0.93 mₑ. At the edge's own wavevector, the next band of its spin lies 0.20 eV higher. Among the states within 0.1 eV of the edge, that vertical distance falls to about 0.05 eV. The other spin's edge lies about 1.59 eV higher.", "Holes, whose edge lies at Γ: 0.54 mₑ in the ab plane and 0.53 along c, with a harmonic mean of 0.54. Their density-of-states mass, that of one band with both spins which would hold as many carriers as all their valleys do, is 0.87 mₑ. Three bands of one spin meet at the edge, to within 5 meV. The other spin's edge lies about 0.27 eV lower.", "With a gap under 0.1 eV the masses are unsure, since a slight error in the levels could close it, or change a light mass greatly."]}, "run_times": {"this_property": ["r²SCAN single point with band energies, 6 runs (28 atoms, 245 k-points, spin-polarised): from 54 s (bands at 18 k-points) to 3.8 min (bands at 320 k-points) on 16 vCPUs (AMD EPYC), summing to 14 min.", "BoltzTraP2, band interpolation and Boltzmann transport (28 atoms, 14 bands, 540 irreducible k-points): 11 s on 4 vCPUs (AMD EPYC).", "Together these used 3.7 vCPU-hours."]}}